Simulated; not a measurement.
{"formula": "PbGa2O4", "space_group": "Ama2", "property": "second-order optical susceptibility", "method": {"name": "r²SCAN perturbation theory to third order, for the electrons at low frequency with the ions held", "program": "The DFT code, with our own scripts for the figures over directions", "known_error": "In our tests on 17 crystals with gaps over 1.5 eV in r²SCAN, a main entry was typically 15% from the one measured with infrared light and at worst 3 times it, in NaNO₂, and small entries were far rougher."}, "notes": ["The response has local fields but no excitons, and keeps r²SCAN's own gap, which is about 4.2 eV on its k-mesh, though a mesh can miss the band edges.", "d is half of χ⁽²⁾, in Voigt's notation with x, y and z along a, b and c. Symmetry, and Kleinman's at low frequency, gives the entries that aren't listed, and all change sign in the inverted crystal.", "A powder's d is Kurtz and Perry's root mean square over orientations, which ignores phase matching. The largest d is a size, without its sign.", "Miller's ratio is the powder's d over the cube of the mean linear susceptibility.", "Where a cation has a lone pair, as Pb, Bi and Sn can, r²SCAN can greatly overstate the polar distortion, as it did in PbTiO₃ and Sn₂P₂S₆.", "The tests that give the known error had no compound of Pb.", "The values leave out spin–orbit coupling.", "The remaining notes are on the crystal's structure and ground state.", "The gap in r²SCAN is typically 20 to 30% too narrow, by our tests.", "With spin–orbit coupling a gap in r²SCAN is usually too narrow, so it needn't be nearer the real one than the gap without."], "values": {"powder_d_pm_per_V": 2.27, "largest_d_with_pump_and_harmonic_polarised_alike_pm_per_V": 5.2, "light_polarised_for_that_d": "along c", "d_pm_per_V": {"d33": 5.2, "d32": -1.73, "d31": 0.24}, "refractive_indices_for_light_polarised": {"along a": 1.965, "along b": 1.946, "along c": 1.983}, "miller_ratio_pm_per_V": 0.097}, "structure": {"cell": {"a": 8.587, "b": 9.433, "c": 5.236}, "sites": [["Pb", "4b", 0.25, 0.028, 0], ["Ga", "8c", 0.0524, 0.1726, 0.4635], ["O", "4a", 0, 0, 0.3268], ["O", "4b", 0.25, 0.1898, 0.3223], ["O", "8c", 0.0608, 0.1839, 0.8125]], "relaxed_in": "r²SCAN", "starting_structure": "a measured one from the Crystallography Open Database"}, "ground_state": {"method": "r²SCAN", "program": "dft", "energy_above_hull_meV_per_atom": 1, "magnetic_order": "none"}, "run_times": {"this_property": ["r²SCAN DFPT Raman tensors and χ⁽²⁾ with their ground state (14 atoms, 18 k-points, 48-point k-mesh for the density and further k-points of its own for the field's response): 46 s on 16 vCPUs (AMD EPYC)."]}}